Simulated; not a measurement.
{"series": "Ions by the loss of H from MHF, in the gas", "what_changes": "the central atom, M", "about": "These values are gathered from the members' own records, and the series may have further members that aren't given here. A pair of members is compared in the methods that have both. The methods disagree on it if two put it in opposite orders, each by more than any stated margin, and it's otherwise too close to tell if one is within that margin. Signs are counted likewise. A percentage is null where the mean size is within the margin. Agreement between methods doesn't show that they're right.", "quantities": [{"quantity": "the threshold at 0 K of dissociative attachment, with the electron on what is lost, in eV", "methods_and_checks": ["A threshold is the least energy that an electron has to bring for the parts at rest, with no barrier or resonance calculated, and a negative one means that the step gives out energy. Single points in PySCF, in a triple-zeta basis with diffuse functions (quadruple zeta for CCSD(T)), on ωB97X-D3(BJ) structures, with a shared spin–orbit shift and, unless the value is vertical, zero-point energy. A member may never have been made. Each ion has the lowest form that any start reached. Other isomers weren't searched for, and may lie lower. Thresholds of attachment aren't checked against measurements."], "members": [{"member": "e⁻ + TiHF → TiF + H⁻", "ωB97M-V": 2.09, "PBE0-D3(BJ)": 2.08, "r²SCAN-D4": 2.06, "B2GP-PLYP-D3(BJ)": 2.25, "CCSD(T)": 2.17}, {"member": "e⁻ + ZrHF → ZrF + H⁻", "note": "The methods disagree on the spin of ZrF: the quartet is lower in PBE0-D3(BJ) and r²SCAN-D4, by up to 0.18 eV. The relaxed ZrF is taken as the doublet in every method. In the reference determinant of B2GP-PLYP-D3(BJ), ZrF is a mixture of spins (⟨S²⟩ is 0.92, against 0.75 for a pure doublet), which makes B2GP-PLYP-D3(BJ) less sure.", "ωB97M-V": 2.18, "PBE0-D3(BJ)": 2.55, "r²SCAN-D4": 2.4, "B2GP-PLYP-D3(BJ)": 2.39, "CCSD(T)": 2.07}, {"member": "e⁻ + HfHF → HfF + H⁻", "note": "In ωB97M-V, HfHF is a mixture of spins (⟨S²⟩ is 0.15, against 0.00 for a pure singlet), and no energy is corrected for that.", "ωB97M-V": 1.88, "PBE0-D3(BJ)": 2.07, "r²SCAN-D4": 2.14, "B2GP-PLYP-D3(BJ)": 2.04, "CCSD(T)": 1.91}, {"member": "e⁻ + TaHF → TaF + H⁻", "note": "The doublet of TaHF lies too close to its quartet to be sure of its spin. In the reference determinant of CCSD(T), TaF is a mixture of spins (⟨S²⟩ is 2.16, against 2.00 for a pure triplet), which makes CCSD(T) and B2GP-PLYP-D3(BJ) less sure.", "ωB97M-V": 1.92, "PBE0-D3(BJ)": 2.33, "r²SCAN-D4": 2.43, "B2GP-PLYP-D3(BJ)": 2.23, "CCSD(T)": 1.93}, {"member": "e⁻ + MoHF → MoF + H⁻", "ωB97M-V": 1.83, "PBE0-D3(BJ)": 1.89, "r²SCAN-D4": 1.85, "B2GP-PLYP-D3(BJ)": 2.02, "CCSD(T)": 1.84}, {"member": "e⁻ + WHF → WF + H⁻", "ωB97M-V": 2.36, "PBE0-D3(BJ)": 2.41, "r²SCAN-D4": 2.37, "B2GP-PLYP-D3(BJ)": 2.56, "CCSD(T)": 2.34}, {"member": "e⁻ + RuHF → RuF + H⁻", "note": "ωB97M-V is 0.35 eV from CCSD(T) for this value, so the main value is unsure. The triplet of RuHF lies too close to its quintet to be sure of its spin.", "ωB97M-V": 1.79, "PBE0-D3(BJ)": 2.09, "r²SCAN-D4": 2.18, "B2GP-PLYP-D3(BJ)": 2.12, "CCSD(T)": 2.14}, {"member": "e⁻ + CoHF → CoF + H⁻", "note": "The methods disagree on the spin of CoF: the quintet is lower in B2GP-PLYP-D3(BJ), by up to 0.10 eV. The relaxed CoF is taken as the triplet in every method. In ωB97M-V, CoF is a mixture of spins (⟨S²⟩ is 2.34, against 2.00 for a pure triplet), and no energy is corrected for that.", "ωB97M-V": 2.11, "PBE0-D3(BJ)": 2.31, "r²SCAN-D4": 2.17, "B2GP-PLYP-D3(BJ)": 2.57, "CCSD(T)": 2.34}, {"member": "e⁻ + IrHF → IrF + H⁻", "note": "The spin–orbit shift, which is only rough for a transition metal's ions, is 0.32 eV for this value. The quartet of IrHF lies too close to its doublet to be sure of its spin.", "ωB97M-V": 2.08, "PBE0-D3(BJ)": 2.28, "r²SCAN-D4": 2.19, "B2GP-PLYP-D3(BJ)": 2.31, "CCSD(T)": 2.22}, {"member": "e⁻ + NiHF → NiF + H⁻", "note": "In r²SCAN-D4, NiF slid away from the electronic state that it started in.", "ωB97M-V": 1.99, "PBE0-D3(BJ)": 2.23, "r²SCAN-D4": 2.29, "B2GP-PLYP-D3(BJ)": 1.84, "CCSD(T)": 2.06}, {"member": "e⁻ + CuHF → CuF + H⁻", "ωB97M-V": 1.13, "PBE0-D3(BJ)": 1.35, "r²SCAN-D4": 1.45, "B2GP-PLYP-D3(BJ)": 0.79, "CCSD(T)": 1.09}, {"member": "e⁻ + ZnHF → ZnF + H⁻", "ωB97M-V": 2.73, "PBE0-D3(BJ)": 2.73, "r²SCAN-D4": 2.73, "B2GP-PLYP-D3(BJ)": 2.85, "CCSD(T)": 2.76}, {"member": "e⁻ + BHF → BF + H⁻", "ωB97M-V": 1.18, "PBE0-D3(BJ)": 1.65, "r²SCAN-D4": 1.69, "B2GP-PLYP-D3(BJ)": 1.61, "CCSD(T)": 1.23}, {"member": "e⁻ + AlHF → AlF + H⁻", "ωB97M-V": 0.46, "PBE0-D3(BJ)": 0.85, "r²SCAN-D4": 0.96, "B2GP-PLYP-D3(BJ)": 0.87, "CCSD(T)": 0.65}, {"member": "e⁻ + GaHF → GaF + H⁻", "ωB97M-V": 0.02, "PBE0-D3(BJ)": 0.27, "r²SCAN-D4": 0.32, "B2GP-PLYP-D3(BJ)": 0.28, "CCSD(T)": 0.09}, {"member": "e⁻ + InHF → InF + H⁻", "ωB97M-V": -0.05, "PBE0-D3(BJ)": 0.12, "r²SCAN-D4": 0.17, "B2GP-PLYP-D3(BJ)": 0.05, "CCSD(T)": -0.09}, {"member": "e⁻ + SiHF → SiF + H⁻", "ωB97M-V": 2.42, "PBE0-D3(BJ)": 2.4, "r²SCAN-D4": 2.34, "B2GP-PLYP-D3(BJ)": 2.54, "CCSD(T)": 2.44}, {"member": "e⁻ + GeHF → GeF + H⁻", "ωB97M-V": 2.04, "PBE0-D3(BJ)": 2.13, "r²SCAN-D4": 2.08, "B2GP-PLYP-D3(BJ)": 2.23, "CCSD(T)": 2.12}, {"member": "e⁻ + SnHF → SnF + H⁻", "ωB97M-V": 1.78, "PBE0-D3(BJ)": 1.87, "r²SCAN-D4": 1.82, "B2GP-PLYP-D3(BJ)": 1.95, "CCSD(T)": 1.84}, {"member": "e⁻ + NHF → NF + H⁻", "ωB97M-V": 2.42, "PBE0-D3(BJ)": 2.5, "r²SCAN-D4": 2.38, "B2GP-PLYP-D3(BJ)": 2.56, "CCSD(T)": 2.43}, {"member": "e⁻ + PHF → PF + H⁻", "ωB97M-V": 2.35, "PBE0-D3(BJ)": 2.42, "r²SCAN-D4": 2.35, "B2GP-PLYP-D3(BJ)": 2.48, "CCSD(T)": 2.33}, {"member": "e⁻ + AsHF → AsF + H⁻", "ωB97M-V": 2.02, "PBE0-D3(BJ)": 2.14, "r²SCAN-D4": 2.1, "B2GP-PLYP-D3(BJ)": 2.19, "CCSD(T)": 2.04}, {"member": "e⁻ + SbHF → SbF + H⁻", "ωB97M-V": 1.8, "PBE0-D3(BJ)": 1.91, "r²SCAN-D4": 1.85, "B2GP-PLYP-D3(BJ)": 1.96, "CCSD(T)": 1.8}, {"member": "e⁻ + HOF → OF + H⁻", "ωB97M-V": 3.38, "PBE0-D3(BJ)": 3.4, "r²SCAN-D4": 3.3, "B2GP-PLYP-D3(BJ)": 3.58, "CCSD(T)": 3.5}, {"member": "e⁻ + SeHF → SeF + H⁻", "ωB97M-V": 2.26, "PBE0-D3(BJ)": 2.4, "r²SCAN-D4": 2.35, "B2GP-PLYP-D3(BJ)": 2.45, "CCSD(T)": 2.35}, {"member": "e⁻ + TeHF → TeF + H⁻", "ωB97M-V": 1.82, "PBE0-D3(BJ)": 1.98, "r²SCAN-D4": 1.91, "B2GP-PLYP-D3(BJ)": 2.02, "CCSD(T)": 1.91}], "agreement": {"margin": 0.05, "all methods": {"on_each_member's_sign": {"agree": 24, "disagree": 1, "too_close_to_tell": 1}, "on_each_pair's_order": {"agree": 239, "disagree": 40, "too_close_to_tell": 46}}, "PBE0-D3(BJ) against ωB97M-V": {"on_each_member's_sign": {"agree": 24, "disagree": 0, "too_close_to_tell": 2}, "on_each_pair's_order": {"agree": 278, "disagree": 10, "too_close_to_tell": 37}, "mean_difference": 0.168, "mean_absolute_difference_as_percent_of_the_mean_size": 9.2, "mean_absolute_difference_in_changes_between_members_as_percent_of_their_mean_size": 19.3}, "r²SCAN-D4 against ωB97M-V": {"on_each_member's_sign": {"agree": 24, "disagree": 0, "too_close_to_tell": 2}, "on_each_pair's_order": {"agree": 261, "disagree": 19, "too_close_to_tell": 45}, "mean_difference": 0.15, "mean_absolute_difference_as_percent_of_the_mean_size": 9.0, "mean_absolute_difference_in_changes_between_members_as_percent_of_their_mean_size": 26.0}, "B2GP-PLYP-D3(BJ) against ωB97M-V": {"on_each_member's_sign": {"agree": 24, "disagree": 0, "too_close_to_tell": 2}, "on_each_pair's_order": {"agree": 280, "disagree": 12, "too_close_to_tell": 33}, "mean_difference": 0.183, "mean_absolute_difference_as_percent_of_the_mean_size": 11.9, "mean_absolute_difference_in_changes_between_members_as_percent_of_their_mean_size": 20.0}, "CCSD(T) against ωB97M-V": {"on_each_member's_sign": {"agree": 24, "disagree": 0, "too_close_to_tell": 2}, "on_each_pair's_order": {"agree": 282, "disagree": 8, "too_close_to_tell": 35}, "mean_difference": 0.0585, "mean_absolute_difference_as_percent_of_the_mean_size": 4.1, "mean_absolute_difference_in_changes_between_members_as_percent_of_their_mean_size": 12.6}}}, {"quantity": "the threshold at 0 K of dissociative ionisation, in eV", "methods_and_checks": ["A threshold is the least energy that an electron has to bring for the parts at rest, with no barrier or resonance calculated, and a negative one means that the step gives out energy. Single points in PySCF, in a triple-zeta basis with diffuse functions (quadruple zeta for CCSD(T)), on ωB97X-D3(BJ) structures, with a shared spin–orbit shift and, unless the value is vertical, zero-point energy. A member may never have been made. Each ion has the lowest form that any start reached. Other isomers weren't searched for, and may lie lower. The check that follows covers only the members that are marked as within it. On 16 measured thresholds of dissociative ionisation (of halomethanes, three hydrides and three carbonyls), ωB97M-V is off by a mean of 0.25 eV (2.1%), which passes the limit of 3% that was set beforehand, as do its trends."], "members": [{"member": "e⁻ + TiHF → TiF⁺ + H + 2 e⁻", "ωB97M-V": 9.68, "PBE0-D3(BJ)": 9.67, "r²SCAN-D4": 9.87, "B2GP-PLYP-D3(BJ)": 9.64, "CCSD(T)": 9.82}, {"member": "e⁻ + ZrHF → ZrF⁺ + H + 2 e⁻", "ωB97M-V": 9.71, "PBE0-D3(BJ)": 9.68, "r²SCAN-D4": 9.73, "B2GP-PLYP-D3(BJ)": 9.6, "CCSD(T)": 9.69}, {"member": "e⁻ + HfHF → HfF⁺ + H + 2 e⁻", "note": "In ωB97M-V, HfHF is a mixture of spins (⟨S²⟩ is 0.15, against 0.00 for a pure singlet), and no energy is corrected for that. In ωB97M-V, HfF⁺ is a mixture of spins (⟨S²⟩ is 0.38, against 0.00 for a pure singlet), and no energy is corrected for that.", "ωB97M-V": 9.79, "PBE0-D3(BJ)": 9.77, "r²SCAN-D4": 9.83, "B2GP-PLYP-D3(BJ)": 9.69, "CCSD(T)": 9.85}, {"member": "e⁻ + TaHF → TaF⁺ + H + 2 e⁻", "note": "The doublet of TaHF lies too close to its quartet to be sure of its spin.", "ωB97M-V": 10.43, "PBE0-D3(BJ)": 10.37, "r²SCAN-D4": 10.44, "B2GP-PLYP-D3(BJ)": 10.32, "CCSD(T)": 10.36}, {"member": "e⁻ + MoHF → MoF⁺ + H + 2 e⁻", "ωB97M-V": 10.46, "PBE0-D3(BJ)": 10.52, "r²SCAN-D4": 10.79, "B2GP-PLYP-D3(BJ)": 10.43, "CCSD(T)": 10.57}, {"member": "e⁻ + WHF → WF⁺ + H + 2 e⁻", "ωB97M-V": 11.1, "PBE0-D3(BJ)": 11.07, "r²SCAN-D4": 11.15, "B2GP-PLYP-D3(BJ)": 11.0, "CCSD(T)": 11.06}, {"member": "e⁻ + RuHF → RuF⁺ + H + 2 e⁻", "note": "The triplet of RuHF lies too close to its quintet to be sure of its spin.", "ωB97M-V": 10.87, "PBE0-D3(BJ)": 10.88, "r²SCAN-D4": 11.02, "B2GP-PLYP-D3(BJ)": 10.84, "CCSD(T)": 11.0}, {"member": "e⁻ + CoHF → CoF⁺ + H + 2 e⁻", "ωB97M-V": 11.59, "PBE0-D3(BJ)": 11.52, "r²SCAN-D4": 11.65, "B2GP-PLYP-D3(BJ)": 11.55, "CCSD(T)": 11.63}, {"member": "e⁻ + IrHF → IrF⁺ + H + 2 e⁻", "note": "The quartet of IrHF lies too close to its doublet to be sure of its spin.", "ωB97M-V": 12.19, "PBE0-D3(BJ)": 12.2, "r²SCAN-D4": 12.36, "B2GP-PLYP-D3(BJ)": 12.25, "CCSD(T)": 12.31}, {"member": "e⁻ + NiHF → NiF⁺ + H + 2 e⁻", "ωB97M-V": 11.98, "PBE0-D3(BJ)": 11.92, "r²SCAN-D4": 12.12, "B2GP-PLYP-D3(BJ)": 11.96, "CCSD(T)": 12.01}, {"member": "e⁻ + CuHF → CuF⁺ + H + 2 e⁻", "ωB97M-V": 12.25, "PBE0-D3(BJ)": 12.2, "r²SCAN-D4": 12.4, "B2GP-PLYP-D3(BJ)": 12.26, "CCSD(T)": 12.35}, {"member": "e⁻ + ZnHF → ZnF⁺ + H + 2 e⁻", "ωB97M-V": 12.87, "PBE0-D3(BJ)": 12.82, "r²SCAN-D4": 13.07, "B2GP-PLYP-D3(BJ)": 12.79, "CCSD(T)": 12.82}, {"member": "e⁻ + BHF → BF⁺ + H + 2 e⁻", "ωB97M-V": 13.03, "PBE0-D3(BJ)": 13.08, "r²SCAN-D4": 13.06, "B2GP-PLYP-D3(BJ)": 13.0, "CCSD(T)": 13.06}, {"member": "e⁻ + AlHF → AlF⁺ + H + 2 e⁻", "ωB97M-V": 10.98, "PBE0-D3(BJ)": 11.03, "r²SCAN-D4": 11.05, "B2GP-PLYP-D3(BJ)": 10.94, "CCSD(T)": 11.04}, {"member": "e⁻ + GaHF → GaF⁺ + H + 2 e⁻", "ωB97M-V": 11.4, "PBE0-D3(BJ)": 11.34, "r²SCAN-D4": 11.49, "B2GP-PLYP-D3(BJ)": 11.31, "CCSD(T)": 11.43}, {"member": "e⁻ + InHF → InF⁺ + H + 2 e⁻", "ωB97M-V": 10.72, "PBE0-D3(BJ)": 10.61, "r²SCAN-D4": 10.72, "B2GP-PLYP-D3(BJ)": 10.62, "CCSD(T)": 10.71}, {"member": "e⁻ + SiHF → SiF⁺ + H + 2 e⁻", "ωB97M-V": 10.34, "PBE0-D3(BJ)": 10.51, "r²SCAN-D4": 10.58, "B2GP-PLYP-D3(BJ)": 10.39, "CCSD(T)": 10.52}, {"member": "e⁻ + GeHF → GeF⁺ + H + 2 e⁻", "ωB97M-V": 10.23, "PBE0-D3(BJ)": 10.28, "r²SCAN-D4": 10.39, "B2GP-PLYP-D3(BJ)": 10.21, "CCSD(T)": 10.34}, {"member": "e⁻ + SnHF → SnF⁺ + H + 2 e⁻", "ωB97M-V": 9.77, "PBE0-D3(BJ)": 9.74, "r²SCAN-D4": 9.83, "B2GP-PLYP-D3(BJ)": 9.67, "CCSD(T)": 9.8}, {"member": "e⁻ + NHF → NF⁺ + H + 2 e⁻", "ωB97M-V": 15.37, "PBE0-D3(BJ)": 15.46, "r²SCAN-D4": 15.52, "B2GP-PLYP-D3(BJ)": 15.37, "CCSD(T)": 15.35}, {"member": "e⁻ + AsHF → AsF⁺ + H + 2 e⁻", "ωB97M-V": 12.02, "PBE0-D3(BJ)": 12.12, "r²SCAN-D4": 12.25, "B2GP-PLYP-D3(BJ)": 11.99, "CCSD(T)": 12.09}, {"member": "e⁻ + SbHF → SbF⁺ + H + 2 e⁻", "ωB97M-V": 11.13, "PBE0-D3(BJ)": 11.16, "r²SCAN-D4": 11.27, "B2GP-PLYP-D3(BJ)": 11.04, "CCSD(T)": 11.12}, {"member": "e⁻ + HOF → OF⁺ + H + 2 e⁻", "ωB97M-V": 16.82, "PBE0-D3(BJ)": 16.6, "r²SCAN-D4": 16.5, "B2GP-PLYP-D3(BJ)": 16.77, "CCSD(T)": 16.91}, {"member": "e⁻ + SeHF → SeF⁺ + H + 2 e⁻", "ωB97M-V": 12.82, "PBE0-D3(BJ)": 12.76, "r²SCAN-D4": 12.76, "B2GP-PLYP-D3(BJ)": 12.71, "CCSD(T)": 12.85}, {"member": "e⁻ + TeHF → TeF⁺ + H + 2 e⁻", "ωB97M-V": 11.78, "PBE0-D3(BJ)": 11.71, "r²SCAN-D4": 11.69, "B2GP-PLYP-D3(BJ)": 11.63, "CCSD(T)": 11.75}], "agreement": {"margin": 0.05, "all methods": {"on_each_member's_sign": {"agree": 25, "disagree": 0}, "on_each_pair's_order": {"agree": 283, "disagree": 2, "too_close_to_tell": 15}}, "PBE0-D3(BJ) against ωB97M-V": {"on_each_member's_sign": {"agree": 25, "disagree": 0}, "on_each_pair's_order": {"agree": 290, "disagree": 1, "too_close_to_tell": 9}, "mean_difference": -0.0124, "mean_absolute_difference_as_percent_of_the_mean_size": 0.5, "mean_absolute_difference_in_changes_between_members_as_percent_of_their_mean_size": 4.8}, "r²SCAN-D4 against ωB97M-V": {"on_each_member's_sign": {"agree": 25, "disagree": 0}, "on_each_pair's_order": {"agree": 285, "disagree": 2, "too_close_to_tell": 13}, "mean_difference": 0.0884, "mean_absolute_difference_as_percent_of_the_mean_size": 1.1, "mean_absolute_difference_in_changes_between_members_as_percent_of_their_mean_size": 7.7}, "B2GP-PLYP-D3(BJ) against ωB97M-V": {"on_each_member's_sign": {"agree": 25, "disagree": 0}, "on_each_pair's_order": {"agree": 289, "disagree": 1, "too_close_to_tell": 10}, "mean_difference": -0.054, "mean_absolute_difference_as_percent_of_the_mean_size": 0.5, "mean_absolute_difference_in_changes_between_members_as_percent_of_their_mean_size": 3.3}, "CCSD(T) against ωB97M-V": {"on_each_member's_sign": {"agree": 25, "disagree": 0}, "on_each_pair's_order": {"agree": 286, "disagree": 1, "too_close_to_tell": 13}, "mean_difference": 0.0444, "mean_absolute_difference_as_percent_of_the_mean_size": 0.6, "mean_absolute_difference_in_changes_between_members_as_percent_of_their_mean_size": 4.3}}}, {"quantity": "the threshold at 0 K of dissociative attachment, with the electron on what remains, in eV", "methods_and_checks": ["A threshold is the least energy that an electron has to bring for the parts at rest, with no barrier or resonance calculated, and a negative one means that the step gives out energy. Single points in PySCF, in a triple-zeta basis with diffuse functions (quadruple zeta for CCSD(T)), on ωB97X-D3(BJ) structures, with a shared spin–orbit shift and, unless the value is vertical, zero-point energy. A member may never have been made. Each ion has the lowest form that any start reached. Other isomers weren't searched for, and may lie lower. Thresholds of attachment aren't checked against measurements."], "members": [{"member": "e⁻ + TiHF → TiF⁻ + H", "ωB97M-V": 1.89, "PBE0-D3(BJ)": 1.86, "r²SCAN-D4": 2.02, "B2GP-PLYP-D3(BJ)": 1.84, "CCSD(T)": 1.81}, {"member": "e⁻ + ZrHF → ZrF⁻ + H", "note": "In the reference determinant of B2GP-PLYP-D3(BJ), ZrF⁻ is a mixture of spins (⟨S²⟩ is 2.21, against 2.00 for a pure triplet), which makes B2GP-PLYP-D3(BJ) less sure.", "ωB97M-V": 2.16, "PBE0-D3(BJ)": 2.14, "r²SCAN-D4": 2.23, "B2GP-PLYP-D3(BJ)": 2.19, "CCSD(T)": 2.01}, {"member": "e⁻ + HfHF → HfF⁻ + H", "note": "In ωB97M-V, HfHF is a mixture of spins (⟨S²⟩ is 0.15, against 0.00 for a pure singlet), and no energy is corrected for that.", "ωB97M-V": 2.66, "PBE0-D3(BJ)": 2.44, "r²SCAN-D4": 2.52, "B2GP-PLYP-D3(BJ)": 2.5, "CCSD(T)": 2.52}, {"member": "e⁻ + TaHF → TaF⁻ + H", "note": "The doublet of TaHF lies too close to its quartet to be sure of its spin.", "ωB97M-V": 2.13, "PBE0-D3(BJ)": 2.22, "r²SCAN-D4": 2.32, "B2GP-PLYP-D3(BJ)": 2.2, "CCSD(T)": 2.08}, {"member": "e⁻ + MoHF → MoF⁻ + H", "note": "The methods disagree on the spin of MoF⁻: the septet is lower in r²SCAN-D4, by up to 0.07 eV. The relaxed MoF⁻ is taken as the quintet in every method.", "ωB97M-V": 1.72, "PBE0-D3(BJ)": 1.83, "r²SCAN-D4": 1.92, "B2GP-PLYP-D3(BJ)": 1.73, "CCSD(T)": 1.62}, {"member": "e⁻ + WHF → WF⁻ + H", "ωB97M-V": 1.77, "PBE0-D3(BJ)": 1.95, "r²SCAN-D4": 2.08, "B2GP-PLYP-D3(BJ)": 1.83, "CCSD(T)": 1.72}, {"member": "e⁻ + RuHF → RuF⁻ + H", "note": "The triplet of RuHF lies too close to its quintet to be sure of its spin.", "ωB97M-V": 1.42, "PBE0-D3(BJ)": 1.42, "r²SCAN-D4": 1.41, "B2GP-PLYP-D3(BJ)": 1.31, "CCSD(T)": 1.3}, {"member": "e⁻ + CoHF → CoF⁻ + H", "ωB97M-V": 1.46, "PBE0-D3(BJ)": 1.41, "r²SCAN-D4": 1.32, "B2GP-PLYP-D3(BJ)": 1.5, "CCSD(T)": 1.47}, {"member": "e⁻ + IrHF → IrF⁻ + H", "note": "The quartet of IrHF lies too close to its doublet to be sure of its spin.", "ωB97M-V": 1.24, "PBE0-D3(BJ)": 1.13, "r²SCAN-D4": 1.09, "B2GP-PLYP-D3(BJ)": 1.07, "CCSD(T)": 1.03}, {"member": "e⁻ + NiHF → NiF⁻ + H", "note": "The methods disagree on the spin of NiF⁻: the singlet is lower in B2GP-PLYP-D3(BJ), by up to 0.20 eV. The relaxed NiF⁻ is taken as the triplet in every method. In ωB97M-V and CCSD(T), NiF⁻ slid away from the electronic state that it started in.", "ωB97M-V": 1.33, "PBE0-D3(BJ)": 1.29, "r²SCAN-D4": 1.33, "B2GP-PLYP-D3(BJ)": 1.39, "CCSD(T)": 1.38}, {"member": "e⁻ + CuHF → CuF⁻ + H", "ωB97M-V": 0.7, "PBE0-D3(BJ)": 0.6, "r²SCAN-D4": 0.61, "B2GP-PLYP-D3(BJ)": 0.05, "CCSD(T)": 0.59}, {"member": "e⁻ + ZnHF → ZnF⁻ + H", "ωB97M-V": 1.52, "PBE0-D3(BJ)": 1.44, "r²SCAN-D4": 1.53, "B2GP-PLYP-D3(BJ)": 1.45, "CCSD(T)": 1.53}, {"member": "e⁻ + InHF → InF⁻ + H", "ωB97M-V": 0.53, "PBE0-D3(BJ)": 0.41, "r²SCAN-D4": 0.51, "B2GP-PLYP-D3(BJ)": 0.39, "CCSD(T)": 0.44}, {"member": "e⁻ + SiHF → SiF⁻ + H", "ωB97M-V": 2.44, "PBE0-D3(BJ)": 2.03, "r²SCAN-D4": 1.99, "B2GP-PLYP-D3(BJ)": 2.28, "CCSD(T)": 2.33}, {"member": "e⁻ + GeHF → GeF⁻ + H", "ωB97M-V": 1.9, "PBE0-D3(BJ)": 1.67, "r²SCAN-D4": 1.63, "B2GP-PLYP-D3(BJ)": 1.82, "CCSD(T)": 1.87}, {"member": "e⁻ + SnHF → SnF⁻ + H", "ωB97M-V": 1.49, "PBE0-D3(BJ)": 1.3, "r²SCAN-D4": 1.27, "B2GP-PLYP-D3(BJ)": 1.41, "CCSD(T)": 1.44}, {"member": "e⁻ + NHF → NF⁻ + H", "ωB97M-V": 2.93, "PBE0-D3(BJ)": 2.99, "r²SCAN-D4": 2.97, "B2GP-PLYP-D3(BJ)": 2.91, "CCSD(T)": 2.95}, {"member": "e⁻ + AsHF → AsF⁻ + H", "ωB97M-V": 1.76, "PBE0-D3(BJ)": 1.75, "r²SCAN-D4": 1.8, "B2GP-PLYP-D3(BJ)": 1.76, "CCSD(T)": 1.78}, {"member": "e⁻ + SbHF → SbF⁻ + H", "ωB97M-V": 1.25, "PBE0-D3(BJ)": 1.22, "r²SCAN-D4": 1.3, "B2GP-PLYP-D3(BJ)": 1.25, "CCSD(T)": 1.26}, {"member": "e⁻ + HOF → OF⁻ + H", "ωB97M-V": 1.95, "PBE0-D3(BJ)": 1.99, "r²SCAN-D4": 1.97, "B2GP-PLYP-D3(BJ)": 1.89, "CCSD(T)": 1.97}, {"member": "e⁻ + SeHF → SeF⁻ + H", "ωB97M-V": 0.82, "PBE0-D3(BJ)": 0.82, "r²SCAN-D4": 0.85, "B2GP-PLYP-D3(BJ)": 0.78, "CCSD(T)": 0.83}, {"member": "e⁻ + TeHF → TeF⁻ + H", "ωB97M-V": 0.47, "PBE0-D3(BJ)": 0.47, "r²SCAN-D4": 0.51, "B2GP-PLYP-D3(BJ)": 0.45, "CCSD(T)": 0.5}], "agreement": {"margin": 0.05, "all methods": {"on_each_member's_sign": {"agree": 21, "disagree": 0, "too_close_to_tell": 1}, "on_each_pair's_order": {"agree": 193, "disagree": 18, "too_close_to_tell": 20}}, "PBE0-D3(BJ) against ωB97M-V": {"on_each_member's_sign": {"agree": 22, "disagree": 0}, "on_each_pair's_order": {"agree": 207, "disagree": 8, "too_close_to_tell": 16}, "mean_difference": -0.0527, "mean_absolute_difference_as_percent_of_the_mean_size": 6.0, "mean_absolute_difference_in_changes_between_members_as_percent_of_their_mean_size": 19.1}, "r²SCAN-D4 against ωB97M-V": {"on_each_member's_sign": {"agree": 22, "disagree": 0}, "on_each_pair's_order": {"agree": 202, "disagree": 10, "too_close_to_tell": 19}, "mean_difference": -0.0164, "mean_absolute_difference_as_percent_of_the_mean_size": 7.4, "mean_absolute_difference_in_changes_between_members_as_percent_of_their_mean_size": 24.9}, "B2GP-PLYP-D3(BJ) against ωB97M-V": {"on_each_member's_sign": {"agree": 21, "disagree": 0, "too_close_to_tell": 1}, "on_each_pair's_order": {"agree": 212, "disagree": 4, "too_close_to_tell": 15}, "mean_difference": -0.07, "mean_absolute_difference_as_percent_of_the_mean_size": 5.9, "mean_absolute_difference_in_changes_between_members_as_percent_of_their_mean_size": 18.3}, "CCSD(T) against ωB97M-V": {"on_each_member's_sign": {"agree": 22, "disagree": 0}, "on_each_pair's_order": {"agree": 216, "disagree": 2, "too_close_to_tell": 13}, "mean_difference": -0.0505, "mean_absolute_difference_as_percent_of_the_mean_size": 4.1, "mean_absolute_difference_in_changes_between_members_as_percent_of_their_mean_size": 11.0}}}]}